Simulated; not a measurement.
{"formula": "ZnGe(SO4)3", "space_group": "R3c", "property": "effective masses", "method": {"name": "r²SCAN without spin–orbit coupling or phonons, as the bare bands' conductivity masses, averaged over each edge's carriers at 300 K", "program": "The DFT code and BoltzTraP2 26.3.1", "known_error": "We have no test on bands as narrow as its holes', whose masses depend strongly on the functional, and whose real carriers often hop as small polarons, while in our tests the electrons' masses of 12 semiconductors were 8% off HSE06's."}, "notes": ["A carrier's mass is the harmonic mean over directions.", "The distance to the next band is the least at one k-point, among the states within 0.1 eV of the edge.", "Coordinates of k are in the reciprocal axes of the conventional cell.", "The remaining notes are on the crystal's structure and ground state.", "The gap in r²SCAN is typically 20 to 30% too narrow, by our tests."], "caution": "The crystal's structure or ground state is in some doubt; see the notes after the results.", "values": {"electron_mass_mₑ": 0.47, "electron_masses_by_direction_mₑ": {"in the ab plane": 0.56, "along c": 0.36}, "electron_density_of_states_mass_mₑ": 0.48, "effective_density_of_conduction_states_at_300_K_per_cm3": 8.3e+18, "conduction_bottom_at": "Γ", "distance_to_the_next_conduction_band_eV": 2.52, "hole_mass_mₑ": 20, "hole_masses_by_direction_mₑ": {"in the ab plane": 31, "along c": 11}, "hole_density_of_states_mass_mₑ": 26, "effective_density_of_valence_states_at_300_K_per_cm3": 3.4e+21, "valence_top_at": "near k = (0, 0, 0.83)", "distance_to_the_next_valence_band_eV": 0.0}, "structure": {"cell": {"a": 7.963, "c": 23.209}, "sites": [["Zn", "6a", 0, 0, 0.0047], ["Ge", "6a", 0, 0, 0.1988], ["S", "18b", 0.0545, 0.3668, 0.2712], ["O", "18b", 0.0791, 0.2276, 0.5623], ["O", "18b", 0.0938, 0.2137, 0.2485], ["O", "18b", 0.0953, 0.478, 0.6231], ["O", "18b", 0.1925, 0.4379, 0.3225]], "relaxed_in": "r²SCAN", "starting_structure": "a calculated one from the Materials Project"}, "ground_state": {"method": "r²SCAN", "program": "dft", "energy_above_hull_meV_per_atom": 3, "magnetic_order": "none"}, "notes_on_the_results": {"notes": ["Two bands meet at the valence top.", "The remaining notes are on the crystal's structure and ground state.", "The crystal's relaxation moved far from the starting structure."]}, "run_times": {"this_property": ["r²SCAN single point with band energies, 5 runs (34 atoms, 25 k-points): from 16 s (bands at 24 k-points) to 1.9 min (bands at 320 k-points) on 16 vCPUs (AMD EPYC), summing to 5.1 min.", "r²SCAN single point with band energies (34 atoms, 25 k-points, bands at 1 k-point): 16 s on 4 vCPUs (AMD EPYC).", "BoltzTraP2, band interpolation and Boltzmann transport (34 atoms, 8 bands, 216 irreducible k-points): 6 s on 4 vCPUs (AMD EPYC).", "Together these used 83 vCPU-minutes."]}}